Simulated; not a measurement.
{"formula": "KH", "space_group": "Fm-3m", "property": "relaxed structure and ground state", "method": {"name": "rVV10", "program": "VASP 6.6.1", "in_general": "The crystal is relaxed with density functional theory in VASP, a plane-wave PAW code, using rVV10, a nonlocal van der Waals functional, with spin. DFT starts from a learned potential's guess (PET-MAD or PET-OMat) where that lies near the starting structure, and from the starting structure too where the guess goes far. A few collinear magnetic orders are tried wherever a moment survives, and the relaxation keeps the starting symmetry unless such an order lowers it. All this is at 0 K, for perfectly ordered crystals, without zero-point energy, spin–orbit coupling or a Hubbard U. VASP gives the energies, forces and stresses, and our own optimiser moves the atoms and the cell, with the stress corrected for the finite cutoff."}, "structure": {"cell": {"a": 5.588}, "sites": [["K", "4a", 0, 0, 0], ["H", "4b", 0.5, 0.5, 0.5]], "relaxed_in": "rVV10", "starting_structure": "a measured one from the Crystallography Open Database", "before_relaxation": {"space_group": "Fm-3m", "cell": {"a": 5.7}, "sites": [["K", "4a", 0, 0, 0], ["H", "4b", 0.5, 0.5, 0.5]]}}, "values": {"volume_Å3_per_atom": 21.81, "density_g_per_cm3": 1.53, "formation_energy_eV_per_atom": -0.298, "band_gap_eV": 3.33, "least_direct_gap_eV": 3.33, "magnetic_order": "none"}, "measured": ["Measured at an unlisted temperature: a = 5.700 Å (Wyckoff, Crystal Structures, volume 1, 1963; COD 9008653). The relaxed volume is 5.8% smaller."], "notes_on_the_results": {"notes": ["Relaxed KH: space group Fm-3m, 2 atoms in the primitive cell, 21.81 Å³ per atom, 1.53 g/cm³", "Neighbours: K has 6 H at 2.79 Å [KH₆ octahedron]. H has 6 K at 2.79 Å. The shortest K–K distance is 3.95 Å.", "Formation energy: −0.298 eV per atom, from bcc K (space group Im-3m) and H₂ molecules.", "Magnetism: no moments survive from a start with parallel spins.", "Band gap (rVV10): 3.33 eV, direct, at L."]}, "run_times": {"this_calculation": ["VASP, rVV10 single point (2 atoms, 5×5×5 k-mesh, spin-polarised, light settings): 10 s on 16 vCPUs (AMD EPYC).", "The learned potential PET-OMat, finite-difference Hessian to precondition DFT's relaxation, 2 runs (2 atoms): 8 to 9 s each on 4 vCPUs (Intel Xeon).", "VASP, rVV10 relaxation, 2 runs (2 atoms): 17 s (5×5×5 k-mesh, 4 steps) and 22 s (432 k-points, 3 steps) on 16 vCPUs (AMD EPYC).", "VASP, rVV10 single point with band energies (2 atoms, 6×6×6 k-mesh, bands at 104 k-points): 20 s on 16 vCPUs (AMD EPYC).", "Together these used 20 vCPU-minutes."]}}